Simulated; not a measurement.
{"formula": "BaAl2Se2S2", "space_group": "Cccm", "property": "phonon spectrum", "method": {"name": "harmonic phonons by finite displacements in r²SCAN+rVV10", "program": "The DFT code for the forces and phonopy 4.13 for the interpolation, with our own scripts for the force constants and sums", "known_error": "In our tests of r²SCAN on insulators without moments, the highest optical frequency at Γ, without any longitudinal shift, was typically 1.3% from the measured one (91 crystals) and the entropy at 298 K 1.2% (62), with nine in ten within about 6 and 4%, but one soft polar mode was 30% too low."}, "notes": ["The force constants are from frozen waves at 6 distinct wavevectors, on a superlattice that is at least 12 Å across.", "The LO–TO splitting is from Born charges and ε∞ found by perturbation theory with r²SCAN.", "The sums over the modes are given whether or not the crystal survives to each temperature, and leave out anharmonicity and thermal expansion.", "An instability between the calculated wavevectors could be missed, as could a weak one to a uniform strain.", "The Debye temperature is that of a Debye spectrum with the same mean frequency, and can lie far from the usual one, which rests on the sound waves.", "The dispersion's lines are in the reciprocal axes of the conventional cell, and run from Γ up to the wave that doubles the primitive cell. A point with * is interpolated, which is least sure for the lowest branches, and can make a real mode imaginary. At ζ = 0 the longitudinal modes have their shift for that direction.", "Wavevectors q are in the reciprocal axes of the conventional cell. After ≡ comes the shortest equivalent one.", "The remaining notes are on the crystal's structure and ground state.", "The gap in r²SCAN+rVV10 is typically 20 to 30% too narrow, by our tests."], "structure": {"cell": {"a": 6.068, "b": 11.181, "c": 11.15}, "sites": [["Ba", "4a", 0, 0, 0.25], ["Al", "8l", 0.0075, 0.2589, 0], ["Se", "8k", 0.25, 0.25, 0.3374], ["S", "8l", 0.235, 0.0963, 0]], "relaxed_in": "r²SCAN+rVV10", "starting_structure": "a calculated one, made by putting other elements into a structure from the Materials Project or the Crystallography Open Database and relaxing it with the learned potential PET-OMat"}, "values": {"has_imaginary_modes": false, "highest_frequency_cm-1": 493, "optical_frequencies_at_gamma_cm-1": [33, 53, 55, 69, 82, 83, 87, 94, 102, 108, 116, 127, 136, 153, 154, 158, 162, 168, 172, 185, 188, 192, 196, 237, 240, 300, 302, 319, 324, 364, 365, 374, 377, 377, 411, 453, 454, 481, 485], "frequencies_at_zone_boundary_cm-1": {"q = (0, 0, 1/2)": [30, 30, 32, 32, 54, 54, 55, 55, 92, 92, 106, 106, 108, 108, 134, 134, 153, 153, 160, 160, 170, 170, 192, 192, 195, 195, 239, 239, 301, 301, 321, 321, 364, 364, 377, 377, 410, 410, 454, 454, 483, 483], "q = (1/2, 1/2, 0)": [36, 53, 53, 58, 79, 80, 82, 84, 88, 100, 101, 104, 114, 121, 122, 129, 138, 138, 153, 156, 156, 162, 181, 181, 193, 196, 248, 251, 310, 310, 315, 316, 363, 367, 382, 384, 422, 437, 456, 461, 470, 493], "q = (1/2, 1/2, 1/2)": [38, 52, 61, 63, 68, 70, 85, 88, 93, 97, 98, 108, 114, 118, 122, 130, 139, 142, 151, 155, 156, 163, 181, 181, 193, 197, 248, 251, 310, 310, 315, 316, 363, 367, 383, 384, 422, 438, 456, 463, 470, 490], "q = (1, 0, 0) ≡ (0, 1, 0)": [49, 57, 61, 61, 63, 64, 66, 79, 83, 86, 89, 105, 113, 118, 123, 132, 148, 149, 153, 156, 165, 170, 179, 185, 194, 197, 244, 248, 300, 302, 317, 321, 361, 362, 375, 383, 383, 406, 481, 486, 486, 488], "q = (1, 0, 1/2) ≡ (0, 1, 1/2)": [57, 57, 61, 61, 65, 65, 66, 66, 87, 87, 99, 99, 110, 110, 128, 128, 148, 148, 154, 154, 168, 168, 183, 183, 196, 196, 246, 246, 301, 301, 319, 319, 361, 361, 383, 383, 394, 394, 483, 483, 487, 487]}, "dispersion_cm-1": {"(ζ, 0, 0)": {"ζ = 0": [0, 0, 0, 33, 55, 56, 69, 82, 87, 87, 94, 102, 108, 116, 127, 136, 153, 155, 158, 162, 168, 172, 185, 188, 192, 196, 238, 241, 300, 302, 319, 324, 364, 365, 374, 377, 411, 427, 453, 481, 482, 485], "ζ = 1/2*": [50, 52, 54, 61, 62, 76, 81, 91, 92, 94, 100, 106, 115, 118, 126, 127, 136, 140, 154, 156, 159, 159, 179, 180, 194, 196, 249, 250, 308, 312, 315, 316, 365, 365, 383, 383, 429, 429, 458, 459, 478, 489], "ζ = 1": [49, 57, 61, 61, 63, 64, 66, 79, 83, 86, 89, 105, 113, 118, 123, 132, 148, 149, 153, 156, 165, 170, 179, 185, 194, 197, 244, 248, 300, 302, 317, 321, 361, 362, 375, 383, 383, 406, 481, 486, 486, 488]}, "(0, ζ, 0)": {"ζ = 0": [0, 0, 0, 33, 53, 55, 70, 82, 83, 87, 94, 102, 108, 127, 132, 136, 154, 158, 159, 162, 168, 172, 185, 188, 192, 196, 237, 242, 300, 302, 319, 324, 364, 365, 374, 377, 379, 411, 454, 481, 483, 485], "ζ = 1/2*": [32, 35, 47, 56, 57, 59, 74, 76, 83, 85, 87, 102, 110, 125, 127, 134, 150, 154, 161, 162, 164, 166, 183, 187, 192, 197, 240, 245, 300, 302, 318, 322, 362, 363, 374, 380, 381, 408, 469, 484, 484, 487], "ζ = 1": [49, 57, 61, 61, 63, 64, 66, 79, 83, 86, 89, 105, 113, 118, 123, 132, 148, 149, 153, 156, 165, 170, 179, 185, 194, 197, 244, 248, 300, 302, 317, 321, 361, 362, 375, 383, 383, 406, 481, 486, 486, 488]}, "(0, 0, ζ)": {"ζ = 0": [0, 0, 0, 33, 53, 55, 69, 82, 83, 87, 102, 107, 108, 116, 127, 136, 153, 154, 158, 162, 168, 172, 185, 192, 196, 199, 237, 241, 300, 302, 319, 324, 364, 365, 377, 377, 410, 411, 453, 454, 481, 485], "ζ = 1/4*": [16, 17, 28, 34, 45, 55, 62, 73, 87, 91, 104, 107, 108, 112, 130, 136, 153, 154, 158, 162, 168, 171, 187, 193, 195, 198, 238, 240, 300, 301, 320, 323, 364, 365, 377, 377, 410, 411, 453, 454, 482, 485], "ζ = 1/2": [30, 30, 32, 32, 54, 54, 55, 55, 92, 92, 106, 106, 108, 108, 134, 134, 153, 153, 160, 160, 170, 170, 192, 192, 195, 195, 239, 239, 301, 301, 321, 321, 364, 364, 377, 377, 410, 410, 454, 454, 483, 483]}}, "density_of_states": {"bin_width_cm-1": 25, "percent_of_modes": [0, 5, 10, 12, 9, 7, 10, 10, 0, 4, 1, 0, 9, 0, 5, 6, 3, 1, 4, 5]}, "mean_frequency_cm-1": 214, "mean_frequency_by_element_cm-1": {"Ba": 82, "Al": 325, "Se": 143, "S": 240}, "debye_temperature_of_the_mean_frequency_K": 411, "widest_gap_cm-1": 49, "branch_groups": [{"branches": 26, "range_cm-1": [0, 199], "kinetic_energy_percent": {"Se": 39, "S": 26, "Ba": 23, "Al": 12}}, {"branches": 2, "range_cm-1": [237, 251], "kinetic_energy_percent": {"Se": 45, "S": 45, "Al": 10}}, {"branches": 4, "range_cm-1": [300, 324], "kinetic_energy_percent": {"Al": 51, "S": 36, "Se": 13}}, {"branches": 2, "range_cm-1": [361, 367], "kinetic_energy_percent": {"Al": 56, "S": 44}}, {"branches": 4, "range_cm-1": [374, 438], "kinetic_energy_percent": {"Al": 73, "S": 17}}, {"branches": 4, "range_cm-1": [453, 493], "kinetic_energy_percent": {"Al": 68, "S": 30}}], "zero_point_energy_meV_per_atom": 39.8, "vibrational_free_energy_meV_per_atom": {"50 K": 39, "100 K": 35, "200 K": 17, "298 K": -11, "600 K": -138, "1000 K": -364}, "vibrational_entropy_J_per_K_mol_atoms": {"50 K": 4.2, "100 K": 11.3, "200 K": 23.0, "298 K": 31.5, "600 K": 47.8, "1000 K": 60.3}, "isochoric_heat_capacity_J_per_K_mol_atoms": {"50 K": 7.2, "100 K": 13.6, "200 K": 19.9, "298 K": 22.3, "600 K": 24.2, "1000 K": 24.7}, "isochoric_specific_heat_at_298_K_J_per_g_K": 0.377, "mean_on_site_force_constant_N_per_m": {"Ba": 65, "Al": 196, "Se": 128, "S": 137}, "rms_displacement_along_one_axis_at_298_K_Å": {"Ba": 0.117, "Al": 0.104, "Se": 0.109, "S": 0.109}, "rms_displacement_along_one_axis_at_0_K_Å": {"Ba": 0.042, "Al": 0.053, "Se": 0.045, "S": 0.055}, "rms_displacement_by_axis_at_298_K_Å": {"Ba": {"a": 0.137, "b": 0.102, "c": 0.11}, "Al": {"a": 0.085, "b": 0.113, "c": 0.113}, "Se": {"a": 0.098, "b": 0.127, "c": 0.1}, "S": {"a": 0.1, "b": 0.103, "c": 0.122}}}, "ground_state": {"method": "r²SCAN+rVV10", "program": "dft", "energy_above_hull_meV_per_atom": 7, "magnetic_order": "none"}, "notes_on_the_results": {"notes": ["The optical frequencies at Γ are without the shift of the longitudinal modes, which takes none above the highest.", "The zone's boundary is listed only where a wave doubles the cell. The softest mode there has 60% of its kinetic energy on Ba and 23% on Se. Ba moves furthest."]}, "run_times": {"this_property": ["r²SCAN+rVV10 single point, 15 runs (14 atoms, 32 k-points): 19 to 25 s each on 4 vCPUs (AMD EPYC), summing to 5.5 min.", "r²SCAN+rVV10 single point, 43 runs (28 atoms, 16 k-points): 10 to 16 s each on 16 vCPUs (AMD EPYC), summing to 9.4 min.", "r²SCAN DFPT permittivity and Born charges with their ground state (14 atoms, 24 k-points, further k-points of its own for the field's response): 73 s on 4 vCPUs (Intel Xeon Platinum 8375C).", "phonopy, phonon spectrum and thermal properties from given force constants (14 atoms): 4 s on 4 vCPUs (AMD EPYC).", "phonopy, phonon density of states from given force constants (14 atoms): 3 s on 4 vCPUs (AMD EPYC).", "phonopy, phonon dispersion from given force constants (14 atoms): 2 s on 4 vCPUs (AMD EPYC).", "Together these used 3.0 vCPU-hours."]}}